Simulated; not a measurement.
{"formula": "Mg2TiNbN4", "space_group": "P2/m", "property": "orbital make-up of the electronic states", "method": {"name": "r²SCAN, with Löwdin's projections of the states", "program": "our DFT code", "known_error": "In our tests on 61 crystals, our DFT code and VASP agreed within 0.05 eV on a centre and 1 point on a share nine times in ten, but another choice of orbitals often changes a share by 10 to 60% of itself, and typically moves a centre by 0.1 eV, or by 0.3 for an early metal's d and 0.7 for a metal's p."}, "notes": ["Our DFT code projects the states on free atoms' orbitals, made orthogonal by Löwdin's method, and our own script averages over energy, so counts and shares are approximate.", "A shell's centre is the mean energy of the middle 80% of its filled states, over all its element's atoms, and its marks are the means around their 10% and 90% points. Its count includes its share of the bonds, so a formally empty shell has one too.", "What a shell has below the lowest energy that is counted, as in the 2s bands of N, O and F, is left out, so its count can be short.", "Energies are from the Fermi level, and states are counted down to −12 eV. A shell may have gaps between its marks, so its centre is a mean and needn't be a level. Weight in a distant band can pull a mark far out, and the centre too.", "Densities of states are of both spins, and are converged to about 5%, except beside narrow peaks and in dips. Those at the Fermi level are averaged over about 0.1 eV, so beside a steep edge they take in its tail.", "The rest of the states lies in shells that aren't named, such as most elements' outer s, or in no orbital, as between the atoms. Most metals' empty p shells aren't projected on, so their neighbours' counts and shares take in part of that weight."], "values": {"filled_shells": {"Ti 3d": {"electrons_per_atom": 2.3, "centre_eV": -4.39, "lower_mark_eV": -6.6, "upper_mark_eV": -1.1}, "Nb 4d": {"electrons_per_atom": 3.1, "centre_eV": -5.04, "lower_mark_eV": -7.0, "upper_mark_eV": -1.1}, "N 2p": {"electrons_per_atom": 4.5, "centre_eV": -4.48, "lower_mark_eV": -6.6, "upper_mark_eV": -2.6}}, "states_at_the_fermi_level_per_eV_per_atom": 0.25, "mean_states_per_eV_per_atom_in_ranges_from_the_fermi_level": {"−1.5 to 0 eV": 0.083, "−0.3 to 0 eV": 0.21, "0 to 0.3 eV": 0.29, "0 to 1.5 eV": 0.4}, "shares_at_the_fermi_level_percent": {"Nb 4d": 38, "Ti 3d": 31, "N 2p": 24, "the rest": 6}, "states_at_the_fermi_level_per_eV_per_atom_of_its_element": {"Ti 3d": 0.63, "Nb 4d": 0.77, "N 2p": 0.12}}, "structure": {"cell": {"a": 5.261, "b": 3.037, "c": 5.356, "beta": 108.95}, "sites": [["Mg", "1a", 0, 0, 0], ["Mg", "1e", 0.5, 0.5, 0], ["Ti", "1f", 0, 0.5, 0.5], ["Nb", "1g", 0.5, 0, 0.5], ["N", "2m", 0.2432, 0, 0.7341], ["N", "2n", 0.2505, 0.5, 0.2602]], "relaxed_in": "r²SCAN", "starting_structure": "a calculated one from the Alexandria database"}, "ground_state": {"method": "r²SCAN", "program": "our DFT code", "energy_above_hull_meV_per_atom": 42, "magnetic_order": "none"}, "notes_on_the_results": {"notes": ["Within 1.5 eV of the Fermi level the density of states, per eV and atom and averaged over about 0.1 eV, is highest (0.59) at +0.55 eV. Unaveraged, it is under 0.002, as in a gap or a very light band, from about −1.63 to −1.13 eV."]}, "run_times": {"this_property": ["Our DFT code, r²SCAN single point with density of states (8 atoms, 588 k-points, 3,718-point k-mesh for the density of states): 18 s on 16 vCPUs (AMD EPYC)."]}}